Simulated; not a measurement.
{"material": "amorphous Si₈₉Ba₁₁ oxide", "nominal_atomic_percent": {"Ba": 3.81, "O": 65.4, "Si": 30.8}, "how_its_cells_were_made": "The learned potential PET-MAD-S 1.6 cooled 6 melts of about 101 atoms (starting temperature 4100 to 4500 K) at 89 to 99 K/ps, with its pressure corrected to DFT's, to 45% of their starting temperature, and then to 300 K in a few ps. VASP, in r²SCAN+rVV10 without spin, then relaxed each glass's atoms and volume at 0 K. Springs kept the hot anions from pairing. So fast a quench leaves more disorder than a real glass has, and the composition may really crystallise or unmix.", "cell": "Number 4 of 6. One cell's values scatter about the glass's.", "atoms_in_the_cell": {"Ba": 3, "O": 65, "Si": 31}, "structure": {"method": "A learned potential's quench, last relaxed in r²SCAN+rVV10 by our DFT code.", "cubic_cell_side_angstrom": 11.57, "positions_angstrom": {"Ba": [[8.52, 10.21, 6.92], [10.44, 5.65, 1.16], [1.17, 0.3, 6.69]], "O": [[5.22, 8.64, 4.46], [10.99, 8.38, 1.06], [9.67, 0.61, 2.7], [3.64, 10.1, 5.8], [4.75, 4.29, 11.1], [8.43, 6.84, 1.37], [3.3, 10.46, 8.9], [5.95, 3.48, 1.7], [4.01, 0.95, 6.62], [7.9, 5.16, 8.5], [10.77, 2.13, 4.47], [4.26, 7.05, 2.65], [2.09, 8.79, 10.55], [2.44, 4.02, 9.87], [1.71, 7.97, 2.27], [3.93, 3.68, 3.33], [6.08, 2.22, 6.24], [7.3, 3.49, 11.09], [0.75, 10.08, 8.47], [5.92, 3.53, 8.2], [2.74, 7.78, 4.66], [5.37, 6.05, 8.56], [9.5, 8.55, 5.55], [6.52, 4.08, 4.13], [6.66, 6.62, 3.9], [5.01, 8.47, 9.25], [3.01, 6.24, 11.31], [11.24, 6.86, 8.09], [2.57, 4.02, 1.01], [10.71, 10.53, 11.2], [7.46, 1.13, 9.82], [5.01, 1.35, 8.79], [6.4, 8.47, 2.03], [10.07, 8.19, 10.15], [9.3, 3.05, 9.57], [1.35, 3.11, 3.17], [10.86, 4.66, 3.65], [8.72, 5.35, 5.01], [2.14, 5.59, 3.13], [6.09, 11.35, 5.36], [11.31, 9.32, 3.55], [11.56, 1.08, 0.77], [6.47, 5.47, 6.32], [1.25, 2.21, 8.2], [1.4, 4.81, 7.59], [10.28, 7.01, 3.6], [8.72, 9.01, 3.02], [5.61, 10.86, 10.22], [11.33, 5.9, 5.76], [1.03, 10.4, 1.52], [5.55, 10.42, 7.61], [8.51, 9.29, 0.45], [4.31, 7.72, 6.79], [5.68, 1.72, 3.65], [0.65, 6.65, 10.49], [1.63, 11.32, 10.69], [9.02, 1.63, 0.27], [3.56, 3.32, 7.48], [8.12, 1.39, 4.71], [5.41, 1.71, 11.39], [2.86, 6.99, 8.83], [10.1, 11.39, 5.38], [10.33, 4.44, 7.66], [9.96, 5.57, 10.0], [10.5, 2.98, 1.97]], "Si": [[5.81, 3.26, 0.13], [5.85, 0.89, 10.06], [7.1, 5.4, 4.85], [10.22, 5.78, 4.62], [6.52, 1.32, 4.98], [4.91, 2.35, 7.47], [10.86, 6.89, 9.64], [2.54, 4.1, 2.64], [9.31, 4.52, 8.91], [2.15, 3.5, 8.29], [5.49, 3.26, 3.21], [2.72, 7.1, 3.18], [0.49, 11.23, 0.23], [4.85, 10.06, 9.05], [11.54, 5.46, 7.29], [11.32, 3.16, 3.37], [10.02, 9.11, 11.5], [3.95, 8.53, 5.45], [4.38, 7.28, 8.34], [8.01, 8.32, 1.71], [4.78, 11.15, 6.34], [8.28, 2.3, 10.58], [2.19, 7.2, 10.29], [3.17, 4.61, 11.17], [9.65, 0.91, 4.34], [5.66, 7.69, 3.22], [9.91, 8.57, 4.03], [6.4, 5.0, 7.88], [0.49, 9.02, 2.15], [1.85, 10.13, 9.58], [10.14, 1.49, 1.41]]}}, "density": {"method": "The volume that VASP's r²SCAN+rVV10 gave after the learned potential's quench.", "known_error": "It was 4% from the measured density (root mean square) in 45 oxide glasses and dense films.", "g_per_cm3": 2.49}, "thermal_conductivity": {"method": "Calculated by the harmonic theory of Allen and Feldman, in r²SCAN+rVV10 without spin, by our plane-wave PAW DFT code. That relaxed the cell's atoms again at its volume, to 0.003 eV/Å, and found its force constants by perturbation theory, at 500 eV and Γ. They were interpolated to 4×4×4 wavevectors, with the long-ranged forces of the Born charges. A mode's diffusivity sums its couplings to the others by the heat flux, and we gave that sum's delta function a Gaussian's standard deviation of 1.5 meV, which is four spacings of the lower half of the modes. The modes have Bose–Einstein statistics, and the structure is frozen at every temperature. Anharmonicity, the long free paths of sound waves, any electrons' heat and a film's interfaces are left out.", "known_error": "It usually reads low, and it failed its check on films. For about 55 bulk oxide glasses at room temperature, it gave a median 0.8 of the measured value, and 0.65 to 1.1 for eight in ten. About a quarter of those were measured as diffusivities, which we multiplied by our own heat capacities. For 19 oxide and nitride films the median was 0.8 too, but that range was 0.5 to 1.6, and it predicted the changes between one laboratory's films no better than assuming none. In–Zn and In–Ga–Zn oxides read 0.45 to 0.75, and no oxide of Hf or Zr could be checked. Other temperatures are nearly unchecked, and the cold values can be much lower still, as Si₃N₄'s was at 100 K.", "at_300_k_w_per_m_k": 0.819, "along_x_y_and_z_at_300_k_w_per_m_k": [0.937, 0.727, 0.794], "by_temperature_w_per_m_k": {"100 K": 0.411, "150 K": 0.567, "200 K": 0.677, "250 K": 0.758, "300 K": 0.819, "400 K": 0.904, "500 K": 0.958, "600 K": 0.993}}, "dielectric_response": {"method": "Perturbation theory in r²SCAN+rVV10 by our DFT code, on a shifted 2×2×2 mesh, with the ions' part from the harmonic modes at Γ. One soft mode can dominate that part in a cell.", "known_error": "These weren't themselves checked against measurements. In 356 oxide cells both constants were a median 2% above those of a method in VASP, whose static constant erred by about 25% against measured oxides. That one was 1.6 to 1.8 times too high for five of nine films with much La or Zr, and only 0.4 to 0.6 of the four highest measured constants, those of Nb₂O₅, SrTa₂O₆, LaLuO₃ and a bismuth borate.", "electronic_dielectric_constant": 2.2, "static_dielectric_constant": 5.39, "mean_born_charges_e": {"Ba": 2.49, "O": -1.63, "Si": 3.17}}, "run_times": ["r²SCAN+rVV10 relaxation, perturbation theory with a field and Allen–Feldman sums in our DFT code (99 atoms): 510 s on 16 vCPUs (AMD EPYC)."]}